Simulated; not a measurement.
{"formula": "Rb2Cr2O7", "space_group": "C2/c", "property": "electric field gradients and quadrupole couplings", "method": {"name": "r²SCAN", "program": "dft", "known_error": "In our tests on 74 crystals, 83 quadrupole couplings of various elements lay typically 10% from the measured ones, and within 25% four times in five, though small ones can be far off."}, "notes": ["The gradients are for atoms at rest. Vzz is the tensor's principal value of largest size. A coupling is the size of eQVzz/h, for the isotope's tabulated quadrupole moment Q (Stone, IAEA, INDC(NDS)-0833, 2021). A site's number counts its element's sites in the structure's order.", "The remaining notes are on the crystal's structure and ground state.", "In a chromate or an alkali metal's vanadate, the gap in r²SCAN can be too wide, as four were by 15 to 23% in our tests."], "caution": "Some of these results are doubtful; see the notes after them.", "values": {"sites": {"Rb": {"Vzz_1e21_V_per_m2": -1.72, "asymmetry": 0.56, "Vzz_axis": "at 21° to its shortest bond (to O)", "isotope": "87Rb", "quadrupole_coupling_size_MHz": 5.56, "highest_NQR_line_MHz": 2.93}, "Cr": {"Vzz_1e21_V_per_m2": 3.19, "asymmetry": 0.32, "isotope": "53Cr", "quadrupole_coupling_size_MHz": 11.6, "highest_NQR_line_MHz": 5.88}, "O1": {"Vzz_1e21_V_per_m2": 5.67, "asymmetry": 0.6, "isotope": "17O", "quadrupole_coupling_size_MHz": 3.51, "highest_NQR_line_MHz": 0.992}, "O2": {"Vzz_1e21_V_per_m2": -4.5, "asymmetry": 0.63, "isotope": "17O", "quadrupole_coupling_size_MHz": 2.79, "highest_NQR_line_MHz": 0.784}, "O3": {"Vzz_1e21_V_per_m2": -4.61, "asymmetry": 0.6, "isotope": "17O", "quadrupole_coupling_size_MHz": 2.85, "highest_NQR_line_MHz": 0.805}, "O4": {"Vzz_1e21_V_per_m2": -4.22, "asymmetry": 0.81, "isotope": "17O", "quadrupole_coupling_size_MHz": 2.61, "highest_NQR_line_MHz": 0.713}}}, "structure": {"cell": {"a": 13.326, "b": 7.605, "c": 7.712, "beta": 91.57}, "sites": [["Rb", "8f", 0.1461, 0.1453, 0.3516], ["Cr", "8f", 0.101, 0.3289, 0.859], ["O", "4e", 0, 0.5632, 0.25], ["O", "8f", 0.0585, 0.2016, 0.0073], ["O", "8f", 0.1583, 0.2093, 0.7203], ["O", "8f", 0.1763, 0.4737, 0.9397]], "relaxed_in": "r²SCAN", "starting_structure": "a measured one from the Crystallography Open Database"}, "ground_state": {"method": "r²SCAN", "program": "dft", "energy_above_hull_meV_per_atom": 0, "magnetic_order": "none"}, "notes_on_the_results": {"notes": ["Where the asymmetry is near 1, Vzz's sign and axis say little."]}, "run_times": {"this_property": ["r²SCAN single point with electric field gradients (22 atoms, 120 k-points): 12 s on 16 vCPUs (AMD EPYC)."]}}